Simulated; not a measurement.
{"kind": "the pinning of a ferroelectric domain wall by a point defect", "material": "Hf₀.₅Zr₀.₅O₂ (ordered, in planes that alternate along c)", "phase": "the polar orthorhombic phase (Pca2₁), with its long axis a, its polar and spacer layers of oxygen stacked along b, and its polar axis c. Its non-polar parent is taken as the cubic fluorite", "condition": "on its own relaxed lattice", "wall": "180° wall on (100), with the tetragonal pattern reversed and the polar layers in register", "domains": "B is A under the operation (a,b,−c) about a cation's site of the cubic fluorite. The tetragonal pattern is the oxygen columns' alternating shift along a.", "route": "As the wall moves, the threefold oxygens pass through the cations' plane, into the next tetrahedron along c.", "defect": "a vacancy of O, with a charge of +1", "site": "at (0.25, 0.75, 0.25) of the non-polar parent's cell. The oxygen's site has 3 cation neighbours in A and 3 in B", "method": "Plane-wave PAW DFT at 0 K, with no applied field and no zero-point energy, in our DFT code, whose builds are named with the runs below. The main method is r²SCAN+rVV10, on whose forces the structures were relaxed. The periodic cell has 192 sites and two walls, and is 42 Å long. Its vectors are held at the clean cell's, midway through a step. The defect repeats every 7.1 Å along the wall, one to 51 Å², and every energy is for that area. A uniform background balances its charge, with no correction. Its images make a charged sheet, whose field can attract a wall that is more polarisable than a domain. One wall was put at 6 places, 2.6 Å apart. At each, the defect began on its own site, wherever the switching had carried that, and its diffusion wasn't searched. Deep in a domain the defect lies 10.4 Å or more from either wall. Each time DFT relaxed it, the learned potential PET-MAD then relaxed 11 shaken copies, and DFT tried the lowest other forms that it found, and those from the wall's other places, if any. PET-MAD also relaxed up to 22 starts each time with one nearby oxygen moved by about 1 Å. DFT tried up to three low forms from those, and any like forms from the other places, short of a hop, which lowered none of the structures. The cell's second wall has a slightly higher form than the first, and fell out of it in 2 of the relaxations. Each time it was put back and the cell relaxed again, so that its fall wouldn't count as the defect's. Switching carries the defect along, and a wall that leaves it behind wasn't calculated. A wall's stated distance leaves out any slide or lean of under a fifth of a step. At its lowest place, the host's moves and any empty site count from a clean cell whose wall lies only about there, which can shift them by 0.1 Å or more. A climbing elastic band joins each place to the next. It began on the clean wall's path, and on another too where PET-MAD found a lower one from other orders of the moving rows. The values in r²SCAN, PBEsol, LDA and HSE06 are single points on the main method's structures, stretched to each one's own lattice, which tend to agree better than separate relaxations would. Our DFT code's energies are on a shifted 2×2×1 k-mesh, at a cutoff of 540 eV (510 in HSE06). Its search for lower electronic states was on for each of those points, and the defect's were spin-polarised.", "numerical_checks": "For 55 cases in AlN, GaN and ZnO, a cell of 1.5 or 2 times the area, with longer columns, changed 54 bindings by 0.012 eV on average (7% of their mean size, and 0.15 eV at most, though some under 0.04 eV rose by half or more), and one by 0.22 eV, or 46% (GaN's N vacancy with a charge of +3, which took another form in the wider cell). But the barrier through the defect, less the clean wall's, fell in 46 of the 47 that have one, on average by about 100% of its mean size, and in nine enough to change its sign. For three defects in PbTiO₃, at 2.25 times the area, those two changes were 27% and 87%. For six at HfO₂'s Pbca wall, at twice the area, they were 7% and 104%, and for a charged vacancy the second changed sign. At another of HfO₂'s (010) walls three bindings fell by 8 to 38%, most for a charged vacancy that had held the wall partway through a step. So barriers, and such bindings, hold only for the cell that is named. Other walls of fluorites, and the niobates, hadn't been compared so. In 16 cases VASP's bindings on the same structures differed by 4% on average. Three times as many shaken copies changed none of 15 defects in AlN, HfO₂ and PbTiO₃ by over 1 meV, but shakes can miss a lower form altogether. Only fluorites can have had such starts, and the method says if they did. ", "series": ["The 180° wall on (100), with the tetragonal pattern reversed and the polar layers in register, moving so that the threefold oxygens pass through the cations' plane, into the next tetrahedron along c, in Hf₀.₅Zr₀.₅O₂ (ordered, in planes that alternate along c), on its own relaxed lattice, with a defect at (0.25, 0.75, 0.25) of the non-polar parent's cell, in a supercell of 192 sites, changing the defect", "The 180° wall on (100), with the tetragonal pattern reversed and the polar layers in register, moving so that the threefold oxygens pass through the cations' plane, into the next tetrahedron along c, with a vacancy of O, with a charge of +1, at (0.25, 0.75, 0.25) of the non-polar parent's cell, in a supercell of 192 sites, changing the crystal"], "lab_check": "No measured wall energy, barrier or binding energy was found for HfO₂ or ZrO₂, so these values are unchecked. Of the first twelve 180° walls calculated in Hf₀.₅Zr₀.₅O₂, the main method's lowest is the one that is locally Pbca, which is the one that has been imaged (PMC8814215). That is a weak test, since earlier calculations agree. A preprint's line scans find more La at two of HfO₂'s walls than in the domains (arXiv:2603.15041), and our mark, set beforehand, was that La paired with a vacancy binds by over 0.05 eV at more than half of the walls. It does so at four of the six that were calculated, one of them by only 0.07 eV, and the other two give no binding, since the vacancy hops. That too is weak, as it tests only a sign, and our rule for telling a hop was settled after those runs.", "doubts": ["Some of these results are doubtful; see the notes after them."], "frame": "The wall lies in the xy plane, with the domain A above it and B below, and a step moves it upwards, so that B grows. From the non-polar parent, A's cations are shifted against its anions towards +x, and B's towards −x, and at a 90° wall both towards +z as well. A row is a line of atoms along x.", "meanings": "The binding energy is how far the lowest of the wall's places lies below the defect deep in the domain that it prefers. It's about zero or negative for a defect that repels the wall. It's counted from the named site, and another may be far lower even in a domain. The highest climb is the largest rise from any place to a later one as the wall passes, where steps beyond those calculated are taken to have the clean barrier.", "binding_energy_eV": {"r²SCAN+rVV10": 0.528, "r²SCAN": 0.553, "PBEsol": 0.527, "LDA": 0.534, "HSE06": 0.58}, "energy_deep_in_B_less_that_deep_in_A_eV": {"r²SCAN+rVV10": -0.004, "r²SCAN": -0.005, "PBEsol": -0.005, "LDA": -0.004, "HSE06": -0.006}, "clean_wall's_barrier_eV": {"r²SCAN+rVV10": 0.112, "r²SCAN": 0.105, "PBEsol": 0.116, "LDA": 0.138, "HSE06": 0.105}, "highest_climb_to_pass_the_defect_upwards_and_downwards_eV": {"r²SCAN+rVV10": [0.682, 0.644], "r²SCAN": [0.701, 0.664], "PBEsol": [0.688, 0.648], "LDA": [0.72, 0.676], "HSE06": [0.731, 0.692]}, "agreement": "The methods agree on the sign of the defect's binding energy to the wall, and span 9% of the largest value. The methods agree on the sign of the highest climb to pass the defect, in the harder direction, less the clean wall's barrier, and span 9% of the largest value.", "as_the_wall_passes": {"states": ["defect deep in A", "wall 5.2 Å below the defect", "top of band 1", "wall 2.6 Å below the defect", "top of band 2", "wall 0.1 Å above the defect", "top of band 3", "wall 5.3 Å above the defect", "top of band 4", "wall 7.9 Å above the defect", "defect deep in B"], "energies_eV": {"r²SCAN+rVV10": [0.0, -0.008, 0.11, -0.015, 0.068, -0.532, 0.119, 0.071, 0.15, 0.022, -0.004], "r²SCAN": [0.0, -0.009, 0.101, -0.014, 0.052, -0.558, 0.11, 0.069, 0.143, 0.022, -0.005], "PBEsol": [0.0, -0.011, 0.105, -0.024, 0.066, -0.532, 0.112, 0.074, 0.156, 0.023, -0.005], "LDA": [0.0, -0.011, 0.128, -0.024, 0.09, -0.537, 0.131, 0.082, 0.182, 0.026, -0.004], "HSE06": [0.0, -0.012, 0.094, -0.021, 0.048, -0.586, 0.107, 0.071, 0.144, 0.023, -0.006]}}, "in_r²SCAN+rVV10": {"clean_wall_energy_mJ_per_m2": 250, "single_domain": {"lattice_Å": {"a": 5.251, "b": 5.039, "c": 5.063}, "change_of_polarisation_as_the_wall_passes_by_Berry_phases_µC_per_cm2": 134.4}, "deep_in_A": {"a vacancy of O": {"distances_of_the_nearest_counter_ions_from_the_empty_site_Å": [2.12, 2.25, 2.25, 3.22]}, "furthest_move_of_a_host_atom": "O, by 0.18 Å"}, "deep_in_B": {"a vacancy of O": {"distances_of_the_nearest_counter_ions_from_the_empty_site_Å": [2.12, 2.24, 2.25, 3.22]}, "furthest_move_of_a_host_atom": "O, by 0.18 Å"}, "at_the_lowest_of_the_wall's_places": {"a vacancy of O": {"distances_of_the_nearest_counter_ions_from_the_empty_site_Å": [2.12, 2.12, 2.45, 3.05]}, "furthest_move_of_a_host_atom": "O, by 0.33 Å"}}, "from_the_last_filled_level_to_the_first_empty_one_on_the_k-mesh_deep_in_A_deep_in_B_and_at_the_lowest_place_eV": {"about": "The charged sheet bends the bands across this cell, which can narrow these by 1 eV or more, and in a squat cell its images can widen them. So they're neither the crystal's gap nor a lone defect's level.", "r²SCAN+rVV10": [1.35, 1.35, 1.21], "HSE06": [1.92, 1.92, 1.77], "with_the_walls_and_no_defect": {"r²SCAN+rVV10": 4.37, "HSE06": 5.48}}, "structure_in_r²SCAN+rVV10": {"about": "The atoms within 3.9 Å of the defect at the lowest of the wall's places, in Å from it.", "atoms": ["Hf -0.138 -0.906 -1.914", "Hf -0.343 1.946 0.776", "O 1.725 0.050 -1.330", "Zr 2.241 -0.874 0.452", "O 0.352 0.819 2.332", "O -1.503 -2.038 -0.719", "O -2.230 0.955 1.110", "O 0.999 -2.393 -0.706", "O 0.956 -1.766 1.809", "O -0.751 0.885 -2.595", "O 1.000 2.608 -0.694", "Zr -2.903 -0.830 0.424", "O -1.568 -1.828 1.945", "O 2.792 0.951 1.132", "Hf -0.332 -3.191 0.744", "O -1.514 2.999 -0.753", "O -3.119 -0.022 -1.486", "Hf -0.311 -0.851 3.359", "Zr 2.341 1.831 -2.187", "O 0.944 3.271 1.854", "O 1.103 -1.812 -3.272"]}, "notes_on_the_results": {"doubts": ["At 1 of its places the flat wall was no minimum, and all or part of it moved with no barrier."]}, "run_times": ["r²SCAN+rVV10 relaxation of the unit cell in our DFT code, with starts or steps proposed by the learned potential PET-MAD, and its Berry phases (12 atoms): 55 s on 8 vCPUs (AMD EPYC).", "r²SCAN+rVV10 relaxations and elastic bands of a clean wall in our DFT code, with starts or steps proposed by the learned potential PET-MAD and a rough term for long-range fields (96 atoms): 1,049 s on 16 vCPUs (AMD EPYC).", "r²SCAN+rVV10 single points in our DFT code, with a search for lower electronic states (96 atoms): 514 s on 16 vCPUs (AMD EPYC).", "r²SCAN+rVV10 relaxations and elastic bands of the clean wall in the defect's cell, in our DFT code, with starts or steps proposed by the learned potential PET-MAD (192 atoms): 3,746 s on 32 vCPUs (Intel Xeon).", "r²SCAN+rVV10 relaxations of the defect with the wall at one place, in our DFT code, with starts or steps proposed by the learned potential PET-MAD, 10 runs (191 atoms): 157 to 1,100 s each on 32 vCPUs (AMD EPYC, Intel Xeon).", "r²SCAN+rVV10 relaxations in our DFT code, where the defect's forms at the wall's places differed, from each other's (191 atoms): 3,628 s on 32 vCPUs (Intel Xeon).", "a search by the learned potential PET-MAD for forms of the defect with one anion moved far, and r²SCAN+rVV10 relaxations in our DFT code of any low ones, 8 runs (191 atoms): 186 to 1,584 s each on 32 vCPUs (AMD EPYC, AMD EPYC 9755, Intel Xeon).", "r²SCAN+rVV10 elastic bands of one step of the wall, in our DFT code, with starts or steps proposed by the learned potential PET-MAD, 4 runs (191 atoms): 2,606 to 12,473 s each on 32 vCPUs (AMD EPYC 9755, Intel Xeon).", "r²SCAN+rVV10 single points in our DFT code, with a search for lower electronic states, 2 runs (191 to 192 atoms): 1,366 to 3,792 s each on 32 vCPUs (AMD EPYC 9755).", "r²SCAN relaxation of the unit cell in our DFT code, with starts or steps proposed by the learned potential PET-MAD, and its Berry phases (12 atoms): 61 s on 8 vCPUs (AMD EPYC).", "r²SCAN single points in our DFT code, with a search for lower electronic states, 2 runs (191 to 192 atoms): 725 to 3,074 s each on 32 vCPUs (Intel Xeon, Intel Xeon 6975P-C).", "PBEsol relaxation of the unit cell in our DFT code, with starts or steps proposed by the learned potential PET-MAD, and its Berry phases (12 atoms): 62 s on 8 vCPUs (AMD EPYC).", "PBEsol single points in our DFT code, with a search for lower electronic states, 2 runs (191 to 192 atoms): 340 to 2,261 s each on 32 vCPUs (AMD EPYC 9755).", "LDA relaxation of the unit cell in our DFT code, with starts or steps proposed by the learned potential PET-MAD, and its Berry phases (12 atoms): 55 s on 8 vCPUs (AMD EPYC).", "LDA single points in our DFT code, with a search for lower electronic states, 2 runs (191 to 192 atoms): 308 to 2,101 s each on 32 vCPUs (AMD EPYC 9755).", "HSE06 relaxation of the unit cell in our DFT code, with starts or steps proposed by the learned potential PET-MAD (12 atoms): 60 s on 8 vCPUs (AMD EPYC).", "HSE06 single points in our DFT code, with a search for lower electronic states (192 atoms): 3,416 s on 60 vCPUs (Intel Xeon).", "HSE06 single points in our DFT code, with a search for lower electronic states (191 atoms): 548 s on one H100."]}